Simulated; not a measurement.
{"formula": "Ba2HfO4", "space_group": "I4/mmm", "property": "point defect", "of": {"defect": "interstitial Hf"}, "method": {"name": "DD-RSH-CAM supercell at one k-point, with the atoms held where r²SCAN left them after a search in PBEsol, and corrected for its size", "program": "VASP 6.6.1, with our DFT code for the band gap and the permittivities, and pydefect 0.10.1 for the correction", "known_error": "This sort of defect wasn't checked systematically, but donors' levels deeper than 0.1 eV were 0.4 eV from measured ones on average, and anion vacancies' 0.2 eV."}, "notes": ["Charges from +4 to −2 were calculated, in a supercell of 63 atoms whose images lie 11.1 Å apart. There, at one mean-value k-point, away from Γ, VASP relaxed 18 defect structures with PBEsol, and then, with r²SCAN, the best at each charge that the defect held. A relaxation stops, often at its first step in the second functional, once it is predicted to gain under 4 meV more in the first or 8 meV in the second, and that gain is counted. One that runs out of steps may have up to 50 meV left. The size correction (after Kumagai and Oba) uses a static permittivity of 19 to 34 by axis.", "Where Hf has a partly filled d or f shell, its levels are less sure, since its structures and spins are r²SCAN's, and a hybrid too can misplace such a shell.", "Each charge's spin was chosen in PBEsol, at a k-point that splits degenerate levels, so a higher one may be the true one. Only its likeliest places were calculated, so a lower one may have been missed. Only the nearest neighbours are listed, so longer bonds may be left out.", "The remaining notes are on the crystal's structure and ground state.", "The gap in r²SCAN is typically 20 to 30% too narrow, by our tests."], "caution": "Some of these results are doubtful; see the notes after them.", "structure": {"cell": {"a": 4.166, "c": 13.482}, "sites": [["Ba", "4e", 0, 0, 0.3524], ["Hf", "2a", 0, 0, 0], ["O", "4c", 0, 0.5, 0], ["O", "4e", 0, 0, 0.1561]], "relaxed_in": "r²SCAN", "starting_structure": "a calculated one from the Materials Project"}, "values": {"host_band_gap_eV": 6.09, "stable_charges": null, "transition_levels": [{"charges": "+4/+2", "above_valence_band_eV": 4.8, "below_conduction_band_eV": 1.29}, {"charges": "+2/+1", "above_valence_band_eV": 5.71, "below_conduction_band_eV": 0.38}, {"charges": "+1/-1", "above_valence_band_eV": null, "below_conduction_band_eV": null}]}, "ground_state": {"method": "r²SCAN", "program": "our DFT code", "energy_above_hull_meV_per_atom": 0, "magnetic_order": "none"}, "notes_on_the_results": {"notes": ["VASP then ran DD-RSH-CAM on eight of the defect's structures and on the perfect cell, with the atoms held. Those are the states that were stable in r²SCAN or might become so, and the hybrid hasn't tested any other charge. The valence-band top is the perfect cell's highest level, moved by r²SCAN's step from its k-point to the true top, and the gap of 6.1 eV is DD-RSH-CAM's by our DFT code. These values leave out spin–orbit coupling, which hardly changes the ground state's gap. DD-RSH-CAM's share of exact exchange falls from 100% at short range to 25% at long range, which is the inverse of the crystal's electronic permittivity, and is half way between at 0.3 Å. Where a band edge is made of d levels whose shell isn't full, DD-RSH-CAM's gap can be far too wide: by 1 to 3 eV in the monoxides from MnO to NiO (Liu et al., 2020, J. Phys.: Condens. Matter 32, 015502). In our tests it is 0.7 eV too wide in TiO₂, whose shell is empty, and in LiCoO₂, whose cobalt has no moment, it is 6.5 eV where HSE06 gives 4.2.", "As the Fermi level rises through the gap, the defect's charge seems to go from +4 to +2, then +1, then −1. (+4/+2) lies 4.80 eV above the valence-band top and 1.29 eV below the conduction-band bottom. It takes more than one electron at once (negative U), and there the charge +3 lies 0.31 eV higher. (+2/+1) lies 5.71 eV above the valence-band top and 0.38 eV below the conduction-band bottom. (+1/−1) isn't settled: at a charge of 0, a further electron may well be held like the one before it, but this method can't show by how much. Whatever that state's energy, the charges +1 and −1 cross 5.73 eV above the valence-band top and 0.36 eV below the conduction-band bottom, so the donor level is at least that deep. The charge of −1 may not be stable at all, since the state at a charge of 0 may lie lower.", "Counting from the valence-band top, the study from r²SCAN's energies, in HSE06's gap of 4.9 eV, has (+4/+2) at 3.96 eV; (+2/+1) at 4.65 eV; (+1/0) not settled. That puts (+4/+2) 0.89 eV and (+2/+1) 0.20 eV below HSE06's conduction-band bottom.", "At a charge of +4, it has 5 O at 1.97 to 2.37 Å, and 3 O atoms have moved 0.6 to 0.7 Å towards it. At a charge of +2, it has 4 O at 2.04 to 2.14 Å, and one Ba atom has moved 1.7 Å away from it. At a charge of +1, with one unpaired electron and 59% of the atoms' spin on one Ba and one Hf, it has 4 O at 2.05 to 2.18 Å, and one Ba atom has moved 1.7 Å away from it. At a charge of −1, with three unpaired electrons and 53% of the atoms' spin on one Hf, it has 3 O at 2.11 to 2.16 Å, and 2 Ba atoms have moved 0.9 Å away from it.", "At a charge of +4, DD-RSH-CAM leaves a force of 0.8 eV/Å, net of any in the perfect cell, on an atom, so that state might gain up to some tenths of an eV by relaxing.", "These further numbers aren't settled. By DD-RSH-CAM's own states, at +4, +3, +2, +1, 0, −1 and −2, (+1/0) lies 0.02 eV inside the conduction band."]}, "run_times": {"this_property": ["Our DFT code, r²SCAN DFPT permittivity and Born charges with their ground state (7 atoms, 72 k-points, further k-points of its own for the field's response): 18 s on 4 vCPUs (AMD EPYC).", "Our DFT code, RPA@r²SCAN dielectric matrix at one q-point with its ground state (7 atoms, 9 k-points, 1,050 empty bands, 150 eV screening cutoff): 12 s on 16 vCPUs (AMD EPYC).", "Our DFT code, DD-RSH-CAM single point (7 atoms, 75 k-points): 19 s on 16 vCPUs (AMD EPYC).", "Our DFT code, DD-RSH-CAM's screened stand-in single point with band energies (7 atoms, 75 k-points, bands at 6 k-points): 48 s on 16 vCPUs (AMD EPYC).", "Our DFT code, r²SCAN single point (7 atoms, 72 k-points): 5 s on 4 vCPUs (AMD EPYC).", "Our DFT code, HSE06 single point with band energies (7 atoms, 75 k-points, bands at 6 k-points): 46 s on 16 vCPUs (AMD EPYC).", "Our DFT code, r²SCAN single point with band energies (7 atoms, 147 k-points, bands at 4 k-points): 6 s on 4 vCPUs (AMD EPYC).", "Our DFT code, r²SCAN DFPT Γ-point phonons, permittivity and Born charges with their ground state (7 atoms, 72 k-points, further k-points of its own for the field's response): 35 s on 4 vCPUs (AMD EPYC).", "pydefect, finite-size charge corrections, 35 runs: 2 to 4 s each on 4 vCPUs, summing to 85 s.", "Its runs, timed or not, include those on the perfect crystal, and the semilocal search for the defect's structures."]}}